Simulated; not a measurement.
{"formula": "CeScS3", "space_group": "Pnma", "property": "a calculation that gave no result", "of": {"calculation": "the dielectric response"}, "method": {"name": "the dielectric response, for the crystal as relaxed in r²SCAN", "program": "dft"}, "notes": ["Perturbation theory here doesn't take r²SCAN with spin. So this calculation moves atoms for the vibrations and the Born charges, and takes the electronic permittivity from HSE06, or failing that from PBEsol. It also repeats the whole in PBEsol, for comparison.", "The remaining notes are on the crystal's structure and ground state.", "r²SCAN leaves the 4f electron of trivalent Ce at the Fermi level, which can make an insulator a metal. A partly filled 4f shell has several states in r²SCAN, and a calculation can end in one that is up to 0.1 eV per atom above the lowest.", "r²SCAN can choose the wrong magnetic order, or give one to a crystal that really has none."], "caution": "The crystal's structure or ground state is in some doubt; see the notes after the results.", "structure": {"cell": {"a": 7.184, "b": 9.58, "c": 6.533}, "sites": [["Ce", "4c", 0.0964, 0.25, 0.4659], ["Sc", "4a", 0, 0, 0], ["S", "4c", 0.4636, 0.25, 0.6245], ["S", "8d", 0.188, 0.5605, 0.6796]], "relaxed_in": "r²SCAN", "starting_structure": "a calculated one from the Materials Project"}, "ground_state": {"method": "r²SCAN", "program": "dft", "energy_above_hull_meV_per_atom": 0, "magnetic_order": "antiferromagnetic", "kind_of_order_is_decided_in_this_method": false}, "notes_on_the_results": {"notes": ["The electrons settled in another magnetic state.", "The remaining notes are on the crystal's structure and ground state.", "The magnetic order is undecided, since the lowest states are too close to rank with confidence.", "The gap depends on the order: in r²SCAN and on the same k-points, another state, with a net moment of 0.5 μB per formula unit, has a gap that is 0.12 eV narrower.", "Beside the open 4f shell of trivalent Ce, the gap in r²SCAN usually opens at the 4f levels, and one of this size was typically a third of HSE06's in our tests."]}, "run_times": {"this_calculation": ["r²SCAN finite-difference Γ-point phonons with their ground state (20 atoms, 72 k-points, spin-polarised): 48 min on 16 vCPUs (Intel Xeon).", "r²SCAN single point with Berry-phase polarisation, 10 runs (20 atoms, 144 k-points, spin-polarised): 4.2 min to 1.7 h each on 16 vCPUs, summing to 2.9 h.", "r²SCAN single point with Berry-phase polarisation, with its SCF unconverged (20 atoms, 144 k-points, spin-polarised): 9.4 min on 16 vCPUs (Intel Xeon).", "Together these used 62 vCPU-hours."]}}